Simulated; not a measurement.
{"formula": "Ge2VF8", "space_group": "P-1", "property": "relaxed structure and formation energy", "method": {"name": "r²SCAN+U+rVV10 (U = 1 eV on V)", "program": "dft", "known_error": "On oxides and halides with a U in our tests, it missed measured formation enthalpies by 0.03 eV per atom and volumes by 2% on average; but in 131 F-rich crystals, r²SCAN+rVV10, mostly without a U, made every volume smaller than the measured one, by 6% on average. Its competing phases and elements may have used any of our builds. Put on one zero, their energies agreed within 0.13 meV per atom in nine of ten, but about one magnetic run in fifty ended in another state."}, "notes": ["A learned potential took the relaxation's first steps, and DFT finished it. No distortion of lower symmetry was looked for, except any that an order of spins or orbitals brings, so the crystal may be unstable against one.", "The hull is built from a list of measured and predicted phases of these elements, in the same method. Most of those were relaxed by a learned potential and then loosely by DFT, which in a few left the potential's cell as it was.", "The energies of the metals with a U, and of O₂, F₂ and Cl₂, each have a shift that is fitted to measured formation enthalpies.", "In our tests on fluorides of Cr and Co, the method favoured the metal's higher valence by about 0.2 eV per metal atom, which bears on the energy above the hull.", "A label such as F1 counts that element's sites, in the structure's order.", "The formation energy is relative to diamond Ge, V's fitted energy and F₂'s fitted energy.", "Our list of phases has no other structure of this formula, so none was compared.", "Its gap is called direct or indirect in the zone of the magnetic cell, which is twice as large as the crystal's primitive cell and folds its bands.", "In our tests on five chlorides and bromides, the gap in r²SCAN with a U was up to 1.5 eV too narrow. We have tested no fluoride, whose gap may be several eV too narrow.", "r²SCAN+U+rVV10 can choose the wrong magnetic order, or give one to a crystal that really has none.", "A U can give moments to a compound with one d electron that really has none, as it does the metal SrVO₃, and VO₂, whose ions really pair."], "caution": "Some of these results are doubtful; see the notes after them.", "values": {"formation_energy_eV_per_atom": -2.541, "energy_above_hull_meV_per_atom": 121, "band_gap_eV": 1.58, "gap_is_direct": false, "least_direct_gap_eV": 1.6, "density_g_per_cm3": 3.56, "volume_Å3_per_atom": 14.77, "magnetic_order": "antiferromagnetic", "kind_of_order_is_decided_in_this_method": false, "net_moment_μB_per_formula_unit": 0.0, "dimensions_of_bonding": 1, "is_polar": false, "nearest_neighbours_Å": {"V–F": 1.75, "Ge–F": 1.8}, "neighbours": {"Ge": "4 F (3 at 1.80 to 2.01 and 1 at 2.58 Å) [GeF₃ trigonal pyramid]", "V": "6 F (2 at 1.75, 2 at 1.91 and 2 at 1.92 Å) [VF₆ octahedron]", "F1": "1 V at 1.75 Å", "F2": "1 V at 1.92 Å and 1 Ge at 1.97 Å (V–F–Ge 136°)", "F3": "1 V at 1.91 Å and 1 Ge at 2.01 Å (V–F–Ge 128°)", "F4": "2 Ge at 1.80 and 2.58 Å (108° apart)"}, "shortest_distances_of_other_pairs_Å": {"Ge–V": 3.52, "Ge–Ge": 3.57}, "lowest_mixture_of_other_formulas": [{"formula": "Ge3F8", "space_group": "P2_1/c", "share_of_atoms": 0.625, "formation_energy_eV_per_atom": -2.404, "structure_is_from": "the Materials Project"}, {"formula": "VF3", "space_group": "R-3c", "share_of_atoms": 0.364, "formation_energy_eV_per_atom": -3.19, "structure_is_from": "the Materials Project"}, {"formula": "Ge", "share_of_atoms": 0.011}], "energy_above_that_mixture_meV_per_atom": 121}, "structure": {"cell": {"a": 4.808, "b": 5.284, "c": 7.198, "alpha": 109.69, "beta": 104.24, "gamma": 97.15}, "sites": [["Ge", "2i", 0.228, 0.6832, 0.3668], ["V", "1a", 0, 0, 0], ["F", "2i", 0.1865, 0.9331, 0.8144], ["F", "2i", 0.2243, 0.7986, 0.1329], ["F", "2i", 0.2871, 0.335, 0.1695], ["F", "2i", 0.3755, 0.2146, 0.5376]], "relaxed_in": "r²SCAN+U+rVV10 (U = 1 eV on V)", "before_relaxation": {"source": "a calculated one from the Alexandria database", "space_group": "C2/m", "cell": {"a": 13.667, "b": 5.453, "c": 5.12, "beta": 103.67}, "sites": [["Ge", "4i", 0.3168, 0, 0.7617], ["V", "2a", 0, 0, 0], ["F", "4i", 0.0976, 0, 0.8202], ["F", "4i", 0.2827, 0, 0.3958], ["F", "8j", 0.072, 0.2524, 0.2387]]}}, "notes_on_the_results": {"notes": ["The lowest orders that were compared lie within 1 meV per magnetic atom of each other, so in this method the crystal would order only below about 10 K, if at all, unless other pairs of spins couple more strongly.", "The crystal's relaxation began in space group C2/m with 11 atoms in the primitive cell, and didn't keep that symmetry.", "Through its 4 F, Ge shares an edge with 1 Ge, and corners with 2 V. Through its 6 F, V shares corners with 4 Ge.", "The strongest bonds, judged by their lengths, form chains, and the shortest contact between those is Ge–F at 2.58 Å.", "The magnetic order is undecided, since the lowest states are too close to rank with confidence.", "Occupations of the d shells' natural orbitals, out of 1 for each spin, with U = 1 eV on V: V, majority 0.99, 0.32, 0.23, 0.22 × 2 and minority 0.28, 0.23, 0.18, 0.17, 0.10.", "The electrons with a U may settle in several states, and this is the lowest that a search found in this cell."]}, "run_times": {"relaxation_and_ground_state": ["The learned potential PET-OMat, first guess at the structure, which DFT may not use (11 atoms): 11 s on 4 vCPUs (Intel Xeon).", "r²SCAN+U+rVV10 single point, 8 runs (11 atoms): from 7 s (60 k-points, light settings) to 16 s (60 k-points, spin-polarised) on 4 vCPUs (AMD EPYC), summing to 85 s.", "r²SCAN+U+rVV10 single point, 16 runs (spin-polarised): from 6 s (11 atoms, 160 k-points, light settings) to 18 s (22 atoms, 120 k-points, light settings) on 16 vCPUs (AMD EPYC), summing to 2.4 min.", "r²SCAN+U+rVV10 search for the lowest filling of the orbitals, 3 runs (spin-polarised, light settings): from 23 s (22 atoms, 12 k-points) to 27 s (11 atoms, 18 k-points) on 4 vCPUs (AMD EPYC), summing to 76 s.", "r²SCAN+U+rVV10 relaxation, 10 runs (spin-polarised): from 8 s (11 atoms, 60 k-points, 2 steps) to 38 s (22 atoms, 140 k-points, 2 steps) on 16 vCPUs (AMD EPYC), summing to 3.7 min.", "r²SCAN+U+rVV10 single point with band energies, 2 runs (22 atoms, 140 k-points, spin-polarised): 28 s (bands at 53 k-points) and 35 s (bands at 134 k-points) on 16 vCPUs (AMD EPYC).", "Together these used 2.1 vCPU-hours."]}}